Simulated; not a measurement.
{"formula": "Cs2K2ZnSb2", "space_group": "R-3m", "property": "relaxed structure and formation energy", "method": {"name": "r²SCAN+rVV10", "program": "dft"}, "notes": ["A learned potential took the relaxation's first steps, and DFT finished it. No distortion of lower symmetry was looked for, except any that an order of spins or orbitals brings, so the crystal may be unstable against one.", "The values with spin–orbit coupling rest on a further run, with no atom moved. All the others leave it out.", "The hull is built from a list of measured and predicted phases of these elements, in the same method. Most of those were relaxed by a learned potential and then loosely by DFT, which in a few left the potential's cell as it was.", "The formation energy is relative to bcc Cs, bcc K, hcp Zn and rhombohedral Sb.", "Our list of phases has no other structure of this formula, so none was compared.", "Without spin–orbit coupling, a narrow gap in r²SCAN+rVV10 of a compound of Sb, Te, Hg or Tl can be too wide as well as too narrow."], "structure": {"cell": {"a": 6.08, "c": 30.948}, "sites": [["Cs", "6c", 0, 0, 0.205], ["K", "6c", 0, 0, 0.3756], ["Zn", "3a", 0, 0, 0], ["Sb", "6c", 0, 0, 0.0796]], "relaxed_in": "r²SCAN+rVV10", "before_relaxation": {"source": "a calculated one from the Open Quantum Materials Database", "space_group": "R-3m", "cell": {"a": 6.185, "c": 31.259}, "sites": [["Cs", "6c", 0, 0, 0.2079], ["K", "6c", 0, 0, 0.3764], ["Zn", "3a", 0, 0, 0], ["Sb", "6c", 0, 0, 0.0801]]}}, "values": {"formation_energy_eV_per_atom": -0.547, "energy_above_hull_meV_per_atom": 39, "cohesive_energy_eV_per_atom": 2.07, "band_gap_eV": 1.11, "gap_is_direct": false, "least_direct_gap_eV": 1.22, "density_g_per_cm3": 3.28, "volume_Å3_per_atom": 47.18, "magnetic_order": "none", "formation_energy_with_spin_orbit_eV_per_atom": -0.548, "band_gap_with_spin_orbit_eV": 1.06, "least_direct_gap_with_spin_orbit_eV": 1.06, "dimensions_of_bonding": 3, "is_polar": false, "nearest_neighbours_Å": {"Zn–Sb": 2.46, "K–Sb": 3.69, "Cs–Sb": 3.82}, "neighbours": {"Cs": "4 Sb (3 at 3.82 and 1 at 3.88 Å), 3 Cs at 4.24 Å and 3 K at 4.40 Å", "K": "3 Sb at 3.69 Å, 3 Zn at 3.75 Å, 3 K at 4.38 Å and 3 Cs at 4.40 Å", "Zn": "2 Sb at 2.46 Å (180° apart) and 6 K at 3.75 Å", "Sb": "1 Zn at 2.46 Å, 3 K at 3.69 Å and 4 Cs (3 at 3.82 and 1 at 3.88 Å)"}, "lowest_mixture_of_other_formulas": [{"formula": "Cs5K3Zn2Sb4", "space_group": "P3m1", "share_of_atoms": 0.5, "formation_energy_eV_per_atom": -0.59, "structure_is_from": "our own calculations"}, {"formula": "Cs3K5Zn2Sb4", "space_group": "P-3m1", "share_of_atoms": 0.5, "formation_energy_eV_per_atom": -0.581, "structure_is_from": "our own calculations"}], "energy_above_that_mixture_meV_per_atom": 39}, "notes_on_the_results": {"notes": ["No moments survive from a start with parallel spins.", "The band gap is indirect, from the zone-boundary point k = (0.5, 0, 0.5) to Γ. The least direct gap lies at Γ. Here k is in the reciprocal axes of the conventional cell."], "on_the_method": {"known_error": "On compounds with a large volume per atom in our tests, it missed measured formation enthalpies by 0.06 eV per atom and volumes by 1.7% on average. Its competing phases and elements may have used any of our builds. Put on one zero, their energies agreed within 0.13 meV per atom in nine of ten, but about one magnetic run in fifty ended in another state."}}, "run_times": {"relaxation_and_ground_state": ["The learned potential PET-MAD, first guess at the structure, which DFT may not use (7 atoms): 10 s on 4 vCPUs (Intel Xeon).", "r²SCAN+rVV10 single point, 2 runs (7 atoms): 9 s (25 k-points) and 16 s (32 k-points, spin-polarised) on 4 vCPUs (Intel Xeon).", "r²SCAN+rVV10 relaxation (7 atoms, 32 k-points, 6 steps): 20 s on 4 vCPUs (Intel Xeon).", "r²SCAN+rVV10 relaxation (7 atoms, 108 k-points, 3 steps): 12 s on 16 vCPUs (Intel Xeon).", "r²SCAN+rVV10 single point with band energies, 2 runs (7 atoms, 32 k-points): 18 s (bands at 19 k-points) and 27 s (bands at 40 k-points) on 4 vCPUs (Intel Xeon).", "r²SCAN+rVV10+SOC single point with band energies (7 atoms, 25 k-points, bands at 8 k-points): 8 s on 16 vCPUs (Intel Xeon).", "Together these used 12 vCPU-minutes."]}}